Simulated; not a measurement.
{"formula": "Ba2LaSbO6", "space_group": "R-3", "property": "point defect", "of": {"defect": "Y on Ba's site"}, "method": {"name": "HSE06 supercell at one k-point, with the atoms held where r²SCAN left them after a search in PBEsol, and corrected for its size", "program": "VASP 6.6.1, with our DFT code for the band gap and the permittivities, and pydefect 0.10.1 for the correction", "known_error": "Twenty donors' levels were 0.13 eV from measured ones on average, but the eight deeper than 0.1 eV were 0.3 off and the worst 1.2."}, "notes": ["Charges from +1 to −1 were calculated, in a supercell of 60 atoms whose images lie 10.5 Å apart. There, at one mean-value k-point, away from Γ, VASP relaxed eleven defect structures with PBEsol, and then, with r²SCAN, the best at each charge that the defect held. A relaxation stops, often at its first step in the second functional, once it is predicted to gain under 4 meV more in the first or 8 meV in the second, and that gain is counted. One that runs out of steps may have up to 50 meV left. The size correction (after Kumagai and Oba) uses a static permittivity of 20 to 27 by axis.", "VASP then ran HSE06 on three of the defect's structures and on the perfect cell, with the atoms held. Those are the states that were stable in r²SCAN or might become so, and the hybrid hasn't tested any other charge. The valence-band top is the perfect cell's highest level, moved by r²SCAN's step from its k-point to the true top, and the gap of 5.9 eV is HSE06's by our DFT code. These values leave out spin–orbit coupling, which hardly changes the ground state's gap.", "This Y has its usual valence at a charge of +1, so at −1 the last electrons may be trapped on the host's atoms beside it. Only the nearest neighbours are listed, so longer bonds may be left out.", "The remaining notes are on the crystal's structure and ground state.", "The gap in r²SCAN is typically 20 to 30% too narrow, by our tests."], "caution": "Some of these results are doubtful; see the notes after them.", "structure": {"cell": {"a": 6.14, "c": 14.852}, "sites": [["Ba", "6c", 0, 0, 0.2517], ["La", "3a", 0, 0, 0], ["Sb", "3b", 0, 0, 0.5], ["O", "18f", 0.031, 0.4669, 0.2441]], "relaxed_in": "r²SCAN", "starting_structure": "a calculated one from the Materials Project"}, "values": {"host_band_gap_eV": 5.85, "stable_charges": [1, -1], "transition_levels": [{"charges": "+1/-1", "above_valence_band_eV": 4.27, "below_conduction_band_eV": 1.59}]}, "ground_state": {"method": "r²SCAN", "program": "our DFT code", "energy_above_hull_meV_per_atom": 0, "magnetic_order": "none"}, "notes_on_the_results": {"notes": ["As the Fermi level rises through the gap, the defect's charge goes from +1 to −1. (+1/−1) lies 4.27 eV above the valence-band top and 1.59 eV below the conduction-band bottom. It takes more than one electron at once (negative U), and there the charge 0 lies 0.63 eV higher.", "Counting from the valence-band top, the study from r²SCAN's energies, in the same gap, has (+1/0) at 4.31 eV; (0/−1) at 4.33 eV. That study's energy at a charge of 0 isn't plain r²SCAN's, whose self-interaction tends to spread a carrier. The trapped electron's energy is taken from its orbital, as calculated in the same structure without that carrier. Not all of that study's levels are settled.", "At a charge of +1, it has 9 O at 2.38 to 3.51 Å, where Ba had 12 O at 2.78 to 3.37 Å (of which 3 O are now 3.70 to 3.72 Å away), and lies 0.5 Å off the site. At a charge of −1, it has 7 O at 2.07 to 3.31 Å, where Ba had 12 O at 2.78 to 3.37 Å (of which 5 O are now 3.66 to 3.88 Å away), and lies 0.6 Å off the site, and one O atom has moved 1.1 Å towards the defect's site.", "With self-interaction taken out, the study in r²SCAN traps an electron 1.54 eV from the conduction-band bottom, at a charge of 0. Methods can differ by half an eV or more on such a carrier, even on one structure.", "Much of the conduction-band bottom lies on La, whose 4f levels r²SCAN misplaces, so the defect's levels are less sure than usual.", "HSE06 often makes so wide a gap too narrow, by a few tenths of an eV or, in the widest, by over 2 eV, so levels may lie further from one edge or both than is given, and one just inside the true gap may be missed."]}, "run_times": {"this_property": ["Our DFT code, r²SCAN single point (10 atoms, 4×4×4 k-mesh): 7 s on 4 vCPUs (AMD EPYC).", "Our DFT code, HSE06 single point with band energies (10 atoms, 3×3×3 k-mesh, bands at 1 k-point): 16 s on 16 vCPUs (AMD EPYC).", "Our DFT code, r²SCAN single point with band energies (10 atoms, 5×5×5 k-mesh, bands at 4 k-points): 10 s on 4 vCPUs (AMD EPYC).", "Our DFT code, r²SCAN DFPT Γ-point phonons, permittivity and Born charges with their ground state (10 atoms, 4×4×4 k-mesh, further k-points of its own for the field's response): 22 s on 16 vCPUs (AMD EPYC).", "pydefect, finite-size charge corrections, 17 runs: 2 to 3 s each on 4 vCPUs, summing to 40 s.", "Its runs, timed or not, include those on the perfect crystal, and the semilocal search for the defect's structures."]}}